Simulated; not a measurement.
{"formula": "Ba3Te4O11", "space_group": "P-1", "property": "surface energy and band edges", "of": {"face": "(0 1 0)", "termination": "Ba, with O at 0.38 Å beneath it as cut"}, "method": {"name": "r²SCAN on a slab, with HSE06 for the band edges that are marked so", "program": "dft", "known_error": "In our tests on ten faces, ionisation energies were on average 0.4 eV off in HSE06 and 0.8 in r²SCAN, and up to 1.1 and 1.7 too low (MgO), and seven faces' affinities 0.3 and 0.4 eV off on average, and up to 0.9 and 1.2; the surface energy is untested."}, "notes": ["The cut breaks 8.0 Ba–O (2.73 to 3.01 Å) bonds per nm², besides 5.3 Ba–O (3.36 to 3.38 Å) contacts, for the two new faces together.", "The slab is bare and stoichiometric. A learned potential (PET-OMat) chose its cut and starting positions, from which r²SCAN relaxed it, with its middle held. A reconstruction may have been missed.", "The values leave out spin–orbit coupling.", "The remaining notes are on the crystal's structure and ground state.", "The gap in r²SCAN is typically 20 to 30% too narrow, by our tests."], "values": {"surface_energy_J_per_m2": 0.4, "ionisation_energy_eV": 4.82, "electron_affinity_eV": 1.14, "ionisation_energy_hse06_eV": 5.32, "electron_affinity_hse06_eV": 0.87, "gap_at_face_eV": 3.68, "tensile_surface_stress_averaged_over_directions_N_per_m": -0.2, "outer_atoms_move_out_from_slab_middle_A": {"Ba": -0.29}}, "structure": {"cell": {"a": 7.948, "b": 9.518, "c": 10.079, "alpha": 97.93, "beta": 110.9, "gamma": 103.06}, "sites": [["Ba", "2i", 0.1416, 0.4089, 0.1767], ["Ba", "2i", 0.2839, 0.5432, 0.6269], ["Ba", "2i", 0.3097, 0.015, 0.1131], ["Te", "2i", 0.0497, 0.7596, 0.2829], ["Te", "2i", 0.0776, 0.8773, 0.7029], ["Te", "2i", 0.4391, 0.1935, 0.5387], ["Te", "2i", 0.4716, 0.3078, 0.943], ["O", "2i", 0.0039, 0.0573, 0.1535], ["O", "2i", 0.0581, 0.6771, 0.1082], ["O", "2i", 0.0657, 0.602, 0.3721], ["O", "2i", 0.1474, 0.2787, 0.4129], ["O", "2i", 0.2097, 0.7601, 0.8051], ["O", "2i", 0.264, 0.3518, 0.8104], ["O", "2i", 0.334, 0.8658, 0.3606], ["O", "2i", 0.4, 0.3156, 0.1], ["O", "2i", 0.405, 0.1023, 0.8787], ["O", "2i", 0.4612, 0.6075, 0.3608], ["O", "2i", 0.4817, 0.2069, 0.372]], "relaxed_in": "r²SCAN", "starting_structure": "a measured one from the Crystallography Open Database", "slab": {"atoms": 108, "thickness_A": 27.0, "surface_cell": {"a": 7.95, "b": 10.08, "gamma": 69.1}}}, "ground_state": {"method": "r²SCAN", "program": "dft", "energy_above_hull_meV_per_atom": 0, "magnetic_order": "none"}, "run_times": {"this_property": ["The learned potential PET-OMat, first guess at the structure, which DFT may not use (36 atoms): 11 s on 4 vCPUs (AMD EPYC).", "The learned potential PET-OMat, screening and relaxations of candidate slabs, 4 runs: from 3.1 min (at most 128 atoms, 1 face) to 12 min (at most 128 atoms, 12 faces) on 16 vCPUs (AMD EPYC), summing to 24 min.", "r²SCAN relaxation in a fixed cell, 10 runs (6 k-points, cell with vacuum): from 52 s (72 atoms, 12 steps) to 2.6 min (108 atoms, 11 steps) on 16 vCPUs (AMD EPYC), summing to 16 min.", "r²SCAN single point, 17 runs: from 12 s (36 atoms, 18 k-points) to 85 s (108 atoms, 9 k-points, cell with vacuum) on 16 vCPUs (AMD EPYC), summing to 10 min.", "r²SCAN single point with band energies, 6 runs: from 10 s (36 atoms, 12 k-points, bands at 1 k-point) to 3.3 min (108 atoms, 6 k-points, bands at 17 k-points, cell with vacuum) on 16 vCPUs (AMD EPYC), summing to 13 min.", "HSE06 single point with band energies (36 atoms, 12 k-points, bands at 4 k-points): 36 s on 32 vCPUs (AMD EPYC).", "HSE06 single point, 4 runs (72 atoms, 4 k-points, cell with vacuum): 2.3 to 3.4 min each on 16 vCPUs, summing to 11 min.", "Together these used 20 vCPU-hours.", "These runs were for 5 cuts of its faces together."]}}